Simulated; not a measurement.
{"formula": "La3Ir2Ga9", "space_group": "Immm", "property": "Mössbauer parameters", "of": {"nucleus": "193Ir"}, "method": {"name": "r²SCAN", "program": "dft", "known_error": "These runs use's own PAW data, which differ from the ground state's."}, "notes": ["Spin–orbit coupling is left out, which can move the gradients at and beside Ir. In our tests it moved some heavy elements' by next to nothing, and Bi's in Bi₂Se₃ by over half."], "caution": "The crystal's structure or ground state is in some doubt; see the notes after the results.", "values": {"sites": {"Ir": {"isomer_shift_mm_per_s": -0.4, "quadrupole_splitting_mm_per_s": -1.49, "Vzz_1e21_V_per_m2": -9.46, "asymmetry": 0.38, "Vzz_axis": "along c"}}}, "structure": {"cell": {"a": 4.339, "b": 9.845, "c": 12.707}, "sites": [["La", "2a", 0, 0, 0], ["La", "4i", 0, 0, 0.3135], ["Ir", "4h", 0, 0.2118, 0.5], ["Ga", "2d", 0.5, 0, 0.5], ["Ga", "8l", 0, 0.28, 0.1268], ["Ga", "8l", 0, 0.3644, 0.3369]], "relaxed_in": "r²SCAN", "starting_structure": "a guess, made by putting other elements into a known structure and scaling its cell"}, "ground_state": {"method": "r²SCAN", "program": "dft", "energy_above_hull_meV_per_atom": 100, "magnetic_order": "none"}, "notes_on_the_results": {"notes": ["The parameters are for atoms at rest. Velocities are for the γ ray of 73 keV. The splitting has the sign of eQVzz, for the ground level's tabulated quadrupole moment Q of +751 mb (Stone, IAEA, INDC(NDS)-0833, 2021).", "By Löwdin's projections in the DFT code, Ir's d orbitals hold 8.09 electrons, and dxy + dx²−y² − (dxz + dyz)/2 − dz² is +0.05, with z along the axis of Vzz. These counts move charge from anions to cations, so they compare only between sites with like neighbours, and to about 0.03 electron. A positive imbalance makes Vzz more positive, but uneven p orbitals, which aren't counted, often outweigh it.", "The isomer shift is against Ir metal, from the density at the nucleus by a straight line that is fitted to the measured shifts of 7 sites. So few sites make the known error itself unsure, and five of them are complex ions, which we calculated in salts of our own choice.", "The remaining notes are on the crystal's structure and ground state.", "Started from a learned potential's guess instead, DFT relaxes the crystal into another form, with space group Immm and 19.73 Å³ per atom, which is 6 meV per atom lower, and which the energy above the hull doesn't count."]}, "run_times": {"this_property": ["r²SCAN single point with electric field gradients (14 atoms, 675 k-points): 86 s on 4 vCPUs (Intel Xeon).", "r²SCAN single point with electric field gradients on a coarser k-mesh as a check (14 atoms, 324 k-points): 91 s on 4 vCPUs (Intel Xeon).", "r²SCAN single point (14 atoms, 324 k-points): 36 s on 16 vCPUs (Intel Xeon).", "Together these used 21 vCPU-minutes."]}}